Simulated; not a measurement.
{"formula": "KHfS2F", "space_group": "P2_1/m", "property": "point defect", "of": {"defect": "Nb on Hf's site"}, "method": {"name": "HSE06 supercell at one k-point, with the atoms held where r²SCAN left them after a search in PBEsol, and corrected for its size", "program": "VASP 6.6.1, with our DFT code for the band gap and the permittivities, and pydefect 0.10.1 for the correction"}, "notes": ["Charges from +1 to −1 were calculated, in a supercell of 50 atoms whose images lie 10.3 Å apart. There, at one mean-value k-point, away from Γ, VASP relaxed eleven defect structures with PBEsol, and then, with r²SCAN, the best at each charge that the defect held. A relaxation stops, often at its first step in the second functional, once it is predicted to gain under 4 meV more in the first or 8 meV in the second, and that gain is counted. One that runs out of steps may have up to 50 meV left. The size correction (after Kumagai and Oba) uses a static permittivity of 6 to 27 by axis.", "Where Nb has a partly filled d or f shell, its levels are less sure, since its structures and spins come from semilocal functionals, and a hybrid too can misplace such a shell.", "Each charge's spin was chosen at a k-point that splits degenerate levels, and in PBEsol unless another came close there, so a higher one may be the true one. Only the nearest neighbours are listed, so longer bonds may be left out.", "The remaining notes are on the crystal's structure and ground state.", "The gap in r²SCAN is typically 20 to 30% too narrow, by our tests."], "caution": "Some of these results are doubtful; see the notes after them.", "structure": {"cell": {"a": 7.565, "b": 3.702, "c": 8.61, "beta": 107.87}, "sites": [["K", "2e", 0.203, 0.25, 0.3039], ["Hf", "2e", 0.3259, 0.25, 0.8231], ["S", "2e", 0.657, 0.25, 0.3662], ["S", "2e", 0.6822, 0.25, 0.9657], ["F", "2e", 0.0506, 0.25, 0.7591]], "relaxed_in": "r²SCAN", "starting_structure": "a guess, made by putting other elements into another crystal's structure, and relaxing or resizing it with learned potentials"}, "values": {"host_band_gap_eV": 2.75, "stable_charges": [1, 0, -1], "transition_levels": [{"charges": "+1/0", "above_valence_band_eV": 1.52, "below_conduction_band_eV": 1.23}, {"charges": "0/-1", "above_valence_band_eV": 2.43, "below_conduction_band_eV": 0.32}]}, "ground_state": {"method": "r²SCAN", "program": "our DFT code", "energy_above_hull_meV_per_atom": 0, "magnetic_order": "none"}, "notes_on_the_results": {"notes": ["VASP then ran HSE06 on three of the defect's structures and on the perfect cell, with the atoms held. Those are the states that were stable in r²SCAN or might become so, with any other spin that lay lowest in PBEsol but that neither of the two could hold, and the hybrid hasn't tested any other charge. The valence-band top is the perfect cell's highest level, moved by r²SCAN's step from its k-point to the true top, and the gap of 2.7 eV is HSE06's by our DFT code. These values leave out spin–orbit coupling, which hardly changes the ground state's gap.", "As the Fermi level rises through the gap, the defect's charge goes from +1 to 0, then −1. (+1/0) lies 1.52 eV above the valence-band top and 1.23 eV below the conduction-band bottom. (0/−1) lies 2.43 eV above the valence-band top and 0.32 eV below the conduction-band bottom.", "Counting from the valence-band top, the study from r²SCAN's energies, in the same gap, has (+1/0) at 1.63 eV; (0/−1) at 2.46 eV.", "At a charge of +1, it has 1 F at 2.00 Å and 5 S at 2.35 to 2.62 Å, where Hf had 1 F at 1.98 Å and 5 S at 2.50 to 2.61 Å. At a charge of 0, with one unpaired electron and 89% of the atoms' spin on one Nb, it has 1 F at 2.00 Å and 5 S at 2.47 to 2.63 Å, where Hf had 1 F at 1.98 Å and 5 S at 2.50 to 2.61 Å. At a charge of −1, with two unpaired electrons and 88% of the atoms' spin on one Nb, it has 1 F at 2.05 Å and 5 S at 2.49 to 2.65 Å, where Hf had 1 F at 1.98 Å and 5 S at 2.50 to 2.61 Å.", "HSE06 often makes so wide a gap too narrow, by a few tenths of an eV or, in the widest, by over 2 eV, so levels may lie further from one edge or both than is given, and one just inside the true gap may be missed."], "on_the_method": {"known_error": "Twenty donors' levels were 0.13 eV from measured ones on average, but the eight deeper than 0.1 eV were 0.3 off and the worst 1.2."}}, "run_times": {"this_property": ["Our DFT code, r²SCAN single point (10 atoms, 36 k-points): 15 s on 4 vCPUs (Intel Xeon).", "Our DFT code, HSE06 single point with band energies (10 atoms, 48 k-points, bands at 2 k-points): 1.9 min on 16 vCPUs (Intel Xeon).", "Our DFT code, r²SCAN single point with band energies (10 atoms, 80 k-points, bands at 4 k-points): 20 s on 4 vCPUs (Intel Xeon).", "Our DFT code, r²SCAN DFPT Γ-point phonons, permittivity and Born charges with their ground state (10 atoms, 72 k-points, further k-points of its own for the field's response): 42 s on 16 vCPUs (AMD EPYC).", "pydefect, finite-size charge corrections, 13 runs: 2 to 3 s each on 4 vCPUs, summing to 28 s.", "Its runs, timed or not, include those on the perfect crystal, and the semilocal search for the defect's structures."]}}